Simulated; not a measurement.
{"formula": "Bi2O2S", "space_group": "Pnnm", "property": "point defect", "of": {"defect": "S vacancy"}, "method": {"name": "DD-RSH-CAM supercell at one k-point, with the atoms held where r²SCAN left them after a search in PBEsol, and corrected for its size", "program": "VASP 6.6.1, with our DFT code for the band gap and the permittivities, and pydefect 0.10.1 for the correction", "known_error": "Seven anion vacancies' levels were 0.2 eV from measured ones on average."}, "notes": ["The remaining notes are on the crystal's structure and ground state.", "Without spin–orbit coupling, the gap in r²SCAN of a compound of Pb, Bi or Po can be far wider than the real one, as it is in PbTe and Bi₂Te₃.", "With spin–orbit coupling a gap in r²SCAN is usually too narrow, so it needn't be nearer the real one than the gap without."], "caution": "Some of these results are doubtful; see the notes after them.", "values": {"host_band_gap_eV": 1.58, "stable_charges": [2, 1, 0], "further_charges_may_be_stable": true, "transition_levels": [{"charges": "+2/+1", "above_valence_band_eV": 1.58, "below_conduction_band_eV": 0.0, "kind": "shallow donor"}, {"charges": "+1/0", "above_valence_band_eV": 1.58, "below_conduction_band_eV": 0.0, "kind": "shallow donor"}]}, "structure": {"cell": {"a": 3.92, "b": 11.965, "c": 3.849}, "sites": [["Bi", "4g", 0.1111, 0.3556, 0], ["O", "4g", 0.4232, 0.7486, 0], ["S", "2a", 0, 0, 0]], "relaxed_in": "r²SCAN", "starting_structure": "a calculated one from the Materials Project"}, "ground_state": {"method": "r²SCAN", "program": "our DFT code", "energy_above_hull_meV_per_atom": 0, "magnetic_order": "none"}, "notes_on_the_results": {"notes": ["Charges from +2 to 0 were calculated, in a supercell of 80 atoms whose images lie 11.0 Å apart. There, at one mean-value k-point, away from Γ, VASP relaxed five defect structures with PBEsol, and then, with r²SCAN, the best at each charge that the defect held. A relaxation stops, often at its first step in the second functional, once it is predicted to gain under 4 meV more in the first or 8 meV in the second, and that gain is counted. One that runs out of steps may have up to 50 meV left. The size correction (after Kumagai and Oba) uses a static permittivity of 124 to over 200 by axis.", "VASP then ran DD-RSH-CAM on two of the defect's structures and on the perfect cell, with the atoms held. Those are the states that were stable in r²SCAN or might become so, and the hybrid hasn't tested any other charge. The valence-band top is the perfect cell's highest level, moved by r²SCAN's step from its k-point to the true top, and the gap of 1.6 eV is DD-RSH-CAM's by our DFT code. These values leave out spin–orbit coupling, which narrows the ground state's gap by 0.31 eV. DD-RSH-CAM's share of exact exchange falls from 100% at short range to 11% at long range, which is the inverse of the crystal's electronic permittivity, and is half way between at 0.4 Å.", "As the Fermi level rises through the gap, the defect's charge goes from +2 to +1, then 0. (+2/+1) is shallow: no deeper state of its electron was found, and a hydrogen-like model with a calculated band mass of 0.23 free-electron masses binds it by under 0.01 eV. (+1/0) is shallow: no deeper state of its electron was found, and a hydrogen-like model with a calculated band mass of 0.23 free-electron masses binds it by under 0.01 eV. No negative state was found to be stable in the gap.", "Counting from the valence-band top, the study from r²SCAN's energies, in HSE06's gap of 1.6 eV, has (+2/+1) shallow, under 0.01 eV from the conduction-band bottom by a hydrogen-like model; (+1/0) shallow, under 0.01 eV from the conduction-band bottom by a hydrogen-like model.", "At a charge of +2, its 8 nearest Bi (at first 3.00 to 3.53 Å away) move about 0.1 Å outwards, and its 6 nearest O (at first 3.44 to 3.56 Å away) move by under 0.05 Å on average.", "In DD-RSH-CAM some of the charge is in a band at a charge of +1, so that state is left out.", "No run was made at a negative charge, since the search stops where PBEsol shows no level of the defect's own for more electrons, so such a state isn't ruled out.", "These further numbers aren't settled. A state at a charge of +1 isn't counted, since some of the charge is in a band. If it is counted, then by DD-RSH-CAM's own states, at +2 and +1, (+2/+1) lies 0.49 eV inside the conduction band. The energy of so spread an electron depends on the cell. At its one k-point, the perfect crystal's lowest empty level lies 0.78 eV above the conduction-band bottom, and the electron gains up to 0.17 eV by exchange with itself.", "A shallow level's depth isn't the hybrid's own, since the model takes its mass and permittivity from the study in r²SCAN. In our tests on nine oxides of Zn, Cd or main-group metals, DD-RSH-CAM's gap was always wider than the measured one, by 0.7 eV on average. So this gap may be too wide, and levels may lie nearer one edge or both than is given."]}, "run_times": {"this_property": ["Our DFT code, r²SCAN DFPT permittivity and Born charges with their ground state (10 atoms, 100 k-points, 400-point k-mesh for the field's response in a reduced basis): 52 s on 16 vCPUs (AMD EPYC).", "Our DFT code, RPA@r²SCAN dielectric matrix at one q-point with its ground state (10 atoms, 4 k-points, 753 empty bands, 150 eV screening cutoff): 13 s on 16 vCPUs (Intel Xeon).", "Our DFT code, DD-RSH-CAM single point (10 atoms, 96 k-points): 77 s on 16 vCPUs (Intel Xeon).", "Our DFT code, DD-RSH-CAM's screened stand-in single point with band energies (10 atoms, 96 k-points, bands at 1 k-point): 38 s on 16 vCPUs (AMD EPYC).", "Our DFT code, r²SCAN single point, 2 runs (10 atoms): 6 s (50 k-points) and 9 s (196 k-points) on 4 vCPUs (Intel Xeon).", "Our DFT code, HSE06 single point with band energies (10 atoms, 96 k-points, bands at 1 k-point): 40 s on 16 vCPUs (AMD EPYC).", "Our DFT code, r²SCAN single point with band energies (10 atoms, 96 k-points, bands at 4 k-points): 9 s on 4 vCPUs (Intel Xeon).", "Our DFT code, r²SCAN DFPT Γ-point phonons, permittivity and Born charges with their ground state (10 atoms, 100 k-points, 400-point k-mesh for the field's response in a reduced basis): 4.5 min on 16 vCPUs (Intel Xeon).", "pydefect, finite-size charge corrections, 6 runs: 2 to 4 s each on 4 vCPUs (Intel Xeon), summing to 16 s.", "Its runs, timed or not, include those on the perfect crystal, and the semilocal search for the defect's structures."]}}